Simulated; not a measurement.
{"formula": "K4BeP2", "space_group": "R-3m", "property": "point defect", "of": {"defect": "P vacancy"}, "method": {"name": "DD-RSH-CAM supercell at one k-point, with the atoms held where r²SCAN+rVV10 left them after a search in PBEsol, and corrected for its size", "program": "VASP 6.6.1, with our DFT code for the band gap and the permittivities, and pydefect 0.10.1 for the correction", "known_error": "Seven anion vacancies' levels were 0.2 eV from measured ones on average."}, "notes": ["Charges from +3 to −3 were calculated, in a supercell of 56 atoms whose images lie 11.1 Å apart. There, at one mean-value k-point, away from Γ, VASP relaxed 14 defect structures with PBEsol, and then, with r²SCAN+rVV10, the best at each charge that the defect held. A relaxation stops, often at its first step in the second functional, once it is predicted to gain under 4 meV more in the first or 8 meV in the second, and that gain is counted. One that runs out of steps may have up to 50 meV left. The size correction (after Kumagai and Oba) uses a static permittivity of 6.4 to 10.0 by axis.", "The remaining notes are on the crystal's structure and ground state.", "The gap in r²SCAN+rVV10 is typically 20 to 30% too narrow, by our tests."], "caution": "Some of these results are doubtful; see the notes after them.", "structure": {"cell": {"a": 5.529, "c": 25.056}, "sites": [["K", "6c", 0, 0, 0.2085], ["K", "6c", 0, 0, 0.3761], ["Be", "3a", 0, 0, 0], ["P", "6c", 0, 0, 0.0791]], "relaxed_in": "r²SCAN+rVV10", "starting_structure": "a measured one from the Crystallography Open Database"}, "values": {"host_band_gap_eV": 2.67, "stable_charges": [1, 0], "transition_levels": [{"charges": "+1/0", "above_valence_band_eV": null, "below_conduction_band_eV": null}]}, "ground_state": {"method": "r²SCAN+rVV10", "program": "our DFT code", "energy_above_hull_meV_per_atom": 0, "magnetic_order": "none"}, "notes_on_the_results": {"notes": ["VASP then ran DD-RSH-CAM on five of the defect's structures and on the perfect cell, with the atoms held. Those are the states that were stable in r²SCAN or might become so, and the hybrid hasn't tested any other charge. The valence-band top is the perfect cell's highest level, moved by r²SCAN's step from its k-point to the true top, and the gap of 2.7 eV is DD-RSH-CAM's by our DFT code. DD-RSH-CAM's share of exact exchange falls from 100% at short range to 25% at long range, which is the inverse of the crystal's electronic permittivity, and is half way between at 0.4 Å.", "A carrier that is widely spread in r²SCAN isn't shown to be localised in the hybrid. In so small a cell its exchange with itself and the size correction then make its level too deep, so that isn't settled.", "As the Fermi level rises through the gap, the defect's charge goes from +1 to 0. (+1/0) isn't settled, and came out 2.41 eV above the valence-band top and 0.26 eV below the conduction-band bottom. No negative state was found to be stable in the gap (though the crossing (0/−1) lies only 0.23 eV inside the conduction band).", "Counting from the valence-band top, the study from r²SCAN+rVV10's energies, in HSE06's gap of 1.9 eV, has (+1/0) not settled.", "At a charge of +1, its nearest Be (at first 1.98 Å away) moves about 0.25 Å inwards. At a charge of 0, with one unpaired electron and 65% of the atoms' spin on six K and one Be, its nearest Be (at first 1.98 Å away) moves by under 0.05 Å on average.", "At a charge of +2, DD-RSH-CAM leaves a force of 0.8 eV/Å, net of any in the perfect cell, on an atom of a localised state that misses being stable by 0.19 eV, so that state might gain up to some tenths of an eV by relaxing. At a charge of 0 the structure wasn't relaxed in the hybrid, and may spread the electron too far in so polar a crystal, so its level may be deeper."]}, "run_times": {"this_property": ["Our DFT code, r²SCAN DFPT permittivity and Born charges with their ground state (7 atoms, 108 k-points, further k-points of its own for the field's response): 9 s on 16 vCPUs (AMD EPYC).", "Our DFT code, RPA@r²SCAN dielectric matrix at one q-point with its ground state (7 atoms, 4 k-points, 922 empty bands, 150 eV screening cutoff): 18 s on 16 vCPUs (Intel Xeon).", "Our DFT code, DD-RSH-CAM single point (7 atoms, 49 k-points): 52 s on 16 vCPUs (Intel Xeon).", "Our DFT code, DD-RSH-CAM's screened stand-in single point with band energies (7 atoms, 49 k-points, bands at 1 k-point): 47 s on 16 vCPUs (Intel Xeon).", "Our DFT code, r²SCAN single point, 2 runs (7 atoms): 3 s (49 k-points) and 6 s (196 k-points) on 4 vCPUs (AMD EPYC).", "Our DFT code, r²SCAN single point with band energies, 2 runs (7 atoms, 49 k-points): 3 s (bands at 9 k-points) and 7 s (bands at 36 k-points) on 4 vCPUs (AMD EPYC).", "Our DFT code, HSE06 single point with band energies (7 atoms, 49 k-points, bands at 1 k-point): 20 s on 16 vCPUs (Intel Xeon).", "Our DFT code, r²SCAN single point with band energies (7 atoms, 108 k-points, bands at 4 k-points): 5 s on 4 vCPUs (Intel Xeon).", "Our DFT code, r²SCAN DFPT Γ-point phonons, permittivity and Born charges with their ground state (7 atoms, 108 k-points, further k-points of its own for the field's response): 24 s on 16 vCPUs (Intel Xeon).", "pydefect, finite-size charge corrections, 27 runs: 2 to 4 s each on 4 vCPUs, summing to 72 s.", "Its runs, timed or not, include those on the perfect crystal, and the semilocal search for the defect's structures."]}}